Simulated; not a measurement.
{"formula": "SmPd2Ge2", "space_group": "I4/mmm", "property": "surface energy and work function", "of": {"face": "(1 0 1)", "terminations": ["Pd, with Ge at 0.51 Å beneath it as cut", "Sm, with Pd at 0.99 Å beneath it as cut"]}, "method": {"name": "r²SCAN on a slab", "program": "our DFT code", "known_error": "In our r²SCAN tests, work functions were 0.2 eV too low on average and up to 0.7 (37 faces of 16 crystals), and five elements' mean surface energies within 21% of measurement; compounds' are untested."}, "notes": ["The surface stress is rough: in our test on one face of a metal, it went from 0.8 to 1.9 N/m with the mesh and the thickness.", "The cut breaks 17.0 Sm–Ge (3.26 Å), 17.0 Sm–Pd (3.32 Å), 8.5 Pd–Ge (2.51 Å) and 8.5 Pd–Pd (3.02 Å) bonds per nm², for the two new faces together.", "The slab's two sides differ, so its energy and stress are their means, and any pair of numbers is in the order of the terminations.", "The slab is bare and stoichiometric. A learned potential (PET-OMat) chose its cut and starting positions, from which r²SCAN relaxed it, with its middle held. A reconstruction may have been missed, and no other thickness was tried.", "The remaining notes are on the crystal's structure and ground state.", "Sm is calculated as trivalent, with its 4f electrons held in the core, so their moment and levels are left out. Its PAW file is pslibrary's, regenerated with an added f projector that was set by agreement with VASP."], "caution": "The crystal's structure or ground state is in some doubt; see the notes after the results.", "structure": {"cell": {"a": 4.276, "c": 10.142}, "sites": [["Sm", "2a", 0, 0, 0], ["Pd", "4d", 0, 0.5, 0.25], ["Ge", "4e", 0, 0, 0.3792]], "relaxed_in": "r²SCAN", "starting_structure": "a calculated one from the Materials Project", "slab": {"atoms": 20, "thickness_A": 15.8, "surface_cell": {"a": 4.28, "b": 5.9, "gamma": 111.2}}}, "values": {"mean_surface_energy_J_per_m2": 1.36, "work_function_eV": [4.81, 2.56], "mean_tensile_surface_stress_averaged_over_directions_N_per_m": 0.8, "outer_atoms_move_out_from_slab_middle_A": [{"Pd": -0.34}, {"Sm": -0.38}]}, "ground_state": {"method": "r²SCAN", "program": "our DFT code", "energy_above_hull_meV_per_atom": 0, "magnetic_order_without_4f_moments": "none"}, "notes_on_the_results": {"notes": ["Another cut of this face gives 1.35 J/m².", "The remaining notes are on the crystal's structure and ground state.", "Learned potentials relaxed some other structures of this formula and put them higher, and DFT didn't calculate them, so one may still be lower."]}, "run_times": {"this_property": ["The learned potential PET-OMat, first guess at the structure, which DFT may not use (5 atoms): 9 s on 4 vCPUs (AMD EPYC).", "The learned potential PET-OMat, screening and relaxations of candidate slabs, 3 runs (at most 112 atoms): from 21 s (1 face) to 2.6 min (13 faces) on 16 vCPUs (AMD EPYC), summing to 3.6 min.", "Our DFT code, r²SCAN relaxation in a fixed cell, 5 runs (cell with vacuum): from 19 s (15 atoms, 81 k-points, 4 steps) to 1.7 min (40 atoms, 36 k-points, 5 steps) on 16 vCPUs (Intel Xeon), summing to 5.7 min.", "Our DFT code, r²SCAN single point, 6 runs: from 33 s (10 atoms, 1,183 k-points) to 1.9 min (30 atoms, 91 k-points, cell with vacuum) on 16 vCPUs (Intel Xeon), summing to 7.0 min.", "Our DFT code, r²SCAN single point, 4 runs: from 26 s (5 atoms, 13×13×13 k-mesh) to 2.0 min (5 atoms, 2,275 k-points) on 4 vCPUs (Intel Xeon), summing to 5.6 min.", "Together these used 4.7 vCPU-hours.", "These runs were for 5 cuts of its faces together."]}}